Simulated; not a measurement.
{"formula": "Rb3FeS3", "space_group": "Cmce", "property": "lattice thermal conductivity", "of": {"temperature_K": 600}, "method": {"name": "the phonons' Boltzmann equation with three-phonon, four-phonon and isotope scattering but none by spins, and wave-like tunnelling between branches, on forces from r²SCAN+rVV10", "program": "The DFT code, phono3py 4.13 and FourPhonon 1.3, with our own scripts for the force constants", "known_error": "In our tests near 300 K, some in PBEsol, crystals that were too anharmonic for this method or had imaginary modes came out at 0.3 to 4 times the measured value."}, "notes": ["The crystal is taken as perfectly ordered, and any mixing of its elements on one kind of site, as in a solid solution, would usually lower the conductivity, and greatly if their masses differ widely.", "The forces are those of the antiferromagnetic state that was calculated, at 0 K. Heat that the spins carry is left out, and so is their scattering of phonons. That scattering would lower the lattice's part, above all where the spins are disordered. In our test at 300 K, MnF₂, MnO and MnTe, and NiO and Fe₂O₃ with a U, came out at 0.7 to 1.4 times their measured conductivities, but Cr₂O₃ at 3.4 times.", "An element's sites are numbered in the order in which the structure lists them.", "Wavevectors q are in the reciprocal axes of the conventional cell.", "The remaining notes are on the crystal's structure and ground state.", "Without a U, the gap in r²SCAN+rVV10 of a compound with moments on an open d shell can be several times too narrow.", "r²SCAN+rVV10 can choose the wrong magnetic order, or give one to a crystal that really has none."], "caution": "Some of these results are doubtful; see the notes after them.", "values": {"conductivity_W_per_m_K": null}, "structure": {"cell": {"a": 18.753, "b": 6.902, "c": 12.905}, "sites": [["Rb", "8f", 0, 0.1318, 0.1835], ["Rb", "16g", 0.1774, 0.1479, 0.8745], ["Fe", "8d", 0.4215, 0, 0], ["S", "8f", 0, 0.2199, 0.4326], ["S", "16g", 0.1465, 0.142, 0.6217]], "relaxed_in": "r²SCAN+rVV10", "starting_structure": "a calculated one from the Materials Project"}, "ground_state": {"method": "r²SCAN+rVV10", "program": "dft", "energy_above_hull_meV_per_atom": 0, "magnetic_order": "antiferromagnetic"}, "notes_on_the_results": {"notes": ["The conductivity isn't settled, since in displacements as large as thermal motion's at 600 K the cubic forces are 33.6% of the harmonic ones, and we trust force constants of the lattice at rest only up to 30%. The fitted force constants give no imaginary phonon.", "Its phonons' widths are on average 13.4% of their frequencies, where we trust this perturbation theory only up to 8%. The solution itself came to 0.39 W/(m K), as a mean over directions. That and the figures below may be far off, and count as no values. In our tests, crystals that were too anharmonic mostly came out at 0.4 to 0.9 times their measured conductivities, but CuI at 4 times. The force constants were fitted to the forces in 26 randomly displaced supercells, with Born charges found by perturbation theory with PBEsol+U, on the crystal as relaxed in that, with a U of 3.5 eV on Fe.", "By direction, the solution came to 0.41 W/(m K) along a, 0.34 along b and 0.44 along c.", "The heat capacity is 1.37 MJ/(m³ K). In displacements as large as classical thermal motion's, the cubic forces are 34% of the harmonic ones. The strongest bonds set that figure, which says little of a loosely held atom. Over all the modes, most of which carry little heat, the phonons' widths are on average 13.4% of their frequencies. Four-phonon collisions make 26% of the scattering of those that carry the heat.", "Half of the heat is carried by phonons below 25 cm⁻¹, and nine tenths below 68, in a spectrum that reaches 377 and whose widest gap runs from 198 to 278. Half is carried by free paths of over 4.2 nm, in modes that hold 0.86% of the heat capacity. Half is carried by phonons that are faster than 1.7 km/s, and half by those that live longer than 2.2 ps. These medians follow whichever modes still carry the heat, so more scattering can raise them.", "By frequency, in steps of 20 cm⁻¹ from zero, the shares of the heat are 29, 50, 8, 5, 2 and 1%, with 4% above 120. By branch, counted from the lowest at each wavevector, the first 6 carry 18, 15, 21, 11, 11 and 2%, and the other 78 together 21%.", "These are the 8 modes with the largest shares of the heat on this mesh of 210 wavevectors, each with its number of equivalent wavevectors, its frequency, speed and lifetime, and their joint share: branch 2 at q = (0, 0, 1/5), ×2, 10 cm⁻¹, 1.8 km/s, 39 ps, 4.9%; branch 3 at q = (0, 1/7, 0), ×2, 13 cm⁻¹, 1.7 km/s, 22 ps, 3.7%; branch 5 at q = (0, 0, 1/5), ×2, 20 cm⁻¹, 3.8 km/s, 6.1 ps, 3.4%; branch 1 at q = (1/3, 1/7, 0), ×4, 14 cm⁻¹, 1.7 km/s, 9.6 ps, 2.4%; branch 1 at q = (1/3, 0, 1/5), ×4, 12 cm⁻¹, 1.7 km/s, 10 ps, 2.2%; branch 3 at q = (1/3, 0, 1/5), ×4, 19 cm⁻¹, 2.3 km/s, 5.1 ps, 2.2%; branch 5 at q = (0, 1/7, 1/5), ×4, 28 cm⁻¹, 2.9 km/s, 2.8 ps, 2.0%; branch 3 at q = (1/3, 1/7, 1/5), ×8, 21 cm⁻¹, 2.1 km/s, 3.1 ps, 2.0%. The modes nearest Γ also stand for the longer waves that the mesh misses, so their shares, and those of the lowest frequencies, depend on the mesh. The four-phonon rates are sampled at random, so the lifetime and share of a mode that is scattered mostly that way can be far off.", "It would be 19% higher without four-phonon scattering, the same with one isotope of each element, and 1% lower by relaxation times, which treat every collision as resisting the flow. Tunnelling between modes gives 53% of it, or 0.21 W/(m K), which is left out of the shares of the heat above. Our own correction for the longest sound waves, which phono3py's mesh samples poorly, gives 7% of the conductivity. In grains of 100 nm, whose walls scatter every phonon, it is 0.38 W/(m K), or 97% as much. That includes 0.21 W/(m K) of tunnelling, which was calculated again with the walls' scattering added to the modes' widths. Of the heat in those grains, tunnelling aside, half is carried below 25 cm⁻¹ and nine tenths below 72, and the lowest three branches carry 52%. With tunnelling, the conductivity within such a grain is 0.40 W/(m K) along a, 0.32 along b and 0.41 along c. Tunnelling isn't calculated again for the mean values without four-phonon scattering and with one isotope of each element, but is held at 0.21 W/(m K).", "By the fitted force constants, the lowest optical mode at Γ is 5 cm⁻¹, with 67% of its kinetic energy on Rb (40% on Rb2 and 27% on Rb1) and 29% on S (28% on S2); and the lowest mode of the waves that double the cell, at q = (0, 0, 1/2), is 11 cm⁻¹, moving the atoms mostly along a, with 63% of its kinetic energy on Rb (37% on Rb2 and 25% on Rb1), 24% on S (17% on S2) and 13% on Fe. Under 40 cm⁻¹ the fit can be off by tens of cm⁻¹, and can hide a weak instability. A mode can be low because its atoms are heavy, so these shares needn't show which atom is held most loosely.", "At 600 K its phonons are strongly damped. Heat then also shifts their frequencies, which is left out, and can change the value by a third or more.", "Its harmonic spectrum, by frozen waves, leaves it unsettled whether any mode is imaginary. The lowest came out at 4i cm⁻¹ at Γ."]}, "run_times": {"this_property": ["Drawing of randomly displaced supercells: 3 s on 4 vCPUs (Intel Xeon).", "r²SCAN+rVV10 single point, 30 runs (spin-polarised): from 79 s (168 atoms, 2 k-points) to 4.9 min (280 atoms, 2 k-points) on 16 vCPUs (AMD EPYC), summing to 85 min.", "PBEsol+U single point, 2 runs (56 atoms, spin-polarised): 19 s (6 k-points) and 38 s (30 k-points) on 16 vCPUs (AMD EPYC).", "PBEsol+U relaxation (56 atoms, 6 k-points, spin-polarised, 5 steps): 34 s on 16 vCPUs (Intel Xeon).", "PBEsol+U single point with band energies, 2 runs (56 atoms, 30 k-points, spin-polarised): 61 s (bands at 15 k-points) and 62 s (bands at 27 k-points) on 16 vCPUs (AMD EPYC).", "PBEsol+U DFPT permittivity and Born charges with their ground state (56 atoms, 12 k-points, further k-points of its own for the field's response, spin-polarised): 2.9 min on 16 vCPUs (AMD EPYC).", "phono3py and FourPhonon, phonon Boltzmann transport with three-phonon scattering and randomly sampled four-phonon processes, after a fit of force constants to given forces (28 atoms, 210 three-phonon q-points): 4.3 min on 16 vCPUs (AMD EPYC).", "Together these used 25 vCPU-hours."]}}